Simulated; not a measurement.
{"property": "core-level binding energies and their shifts (XPS)", "surface": "bare NiAl(110)", "species": "SiH2I2 (diiodosilane), adsorbed whole. Its Si is bonded to 2 Ni of the surface; 2 of its I are each bonded to 2 Ni of the surface.", "structure_from": "r²SCAN+rVV10 in our DFT code relaxed it, after a search with a learned potential. It's the lowest structure found in which the adsorbate stays whole, and its reactions, which may lead lower, weren't searched for. In that functional it lies at -2.18 eV from the clean slab and the free adsorbate.", "series": ["Core levels after adsorption of the disubstituted silanes, SiH2X2, on bare NiAl(110), changing the group X", "Core levels after adsorption of SiH2I2 on bare silicides and aluminides, changing the compound"], "slab": "The slab was cut from the bulk crystal, with 4 atomic layers. The lowest 2 are held at the bulk's places. Here its cell has 32 Ni, 32 Al, Si, 2 H and 2 I in all, on 0.92 nm², which makes 1.08 of the added species per nm².", "definition": "A binding energy is the energy that takes one electron out of that atom's core shell, with the other electrons relaxed and the nuclei held, as in the main line of an X-ray photoelectron spectrum (XPS). It counts from the Fermi level. For a shift from a gas, the clean face's work function is added. A shift is this line less the other, so that a positive one is a higher binding energy. Its initial-state part is the change in the depth of the shell's Kohn–Sham level without a hole, and its final-state part is the rest, which is negative where the hole is better screened. Satellites, multiplets and vibrations are left out.", "method": "Plane-wave PAW DFT in VASP 6.6.1, in r²SCAN, RPBE and PBEsol, all on that one structure, with a cutoff of 450 eV, real-space projectors, Gaussian smearing of 0.15 eV, a Γ-centred 3×3 mesh, and the Coulomb kernel cut off across the vacuum. The PAW files are Ni, Al_GW, Si_GW, H and I. Each energy is the difference of two self-consistent total energies, with and without the hole (ΔSCF). The hole is spherical and has no spin, and the rest of the core is frozen. The runs have no spin. The electron goes to the Fermi level. Our own classical correction, for a charge and its mirror image with the calculated dipole, takes out the repulsion of the hole's periodic images. Charges are Bader's, from critic2, and count the hole's own. They're only a rough guide to a shift, since a hole makes its atom's basin swell, and the border between two atoms of one element moves easily. So a species' gain of Bader electrons overstates what the hole draws from the slab, most of all where its atom is bonded to the surface. A bond here is a distance within about 0.4 Å of the sum of two covalent radii.", "scale": "The calculation gives only differences, so each functional is made to match one measured line of each element, which no shift depends on: Si 2p3/2 at 107.1 eV in SiH4 gas (our estimate from the 107.3 eV that Ozaki et al., 2016 give for Si 2p, which we take for the doublet's centre); I 3d5/2 at 627.56 eV in HI gas (as given by Beach, 1985); Ni 2p3/2 at 852.8 eV from the Fermi level in NiAl (as given by Hsu et al., 1988); Al 2p3/2 at 72.7 eV from the Fermi level in aluminium (as given by Preobrajenski et al., 2021).", "known_errors": "Our lab check was on faces of metals, clean and with atoms or small molecules. r²SCAN missed 19 measured shifts of the substrate's own top atoms by 0.07 eV on average, or 20% of their mean size (RPBE by 0.06 eV and PBEsol by 0.06 eV), and by 0.1 at most, and had the right sign in 15 of the 15 of 0.2 eV or more. It missed 34 binding energies by 0.20 eV on average, or 0.05% (RPBE by 0.26 eV and PBEsol by 0.27 eV), and by 0.7 at most. In a change of those from one species or surface to another it missed by 0.29 eV, or 23% of the changes' mean size. That met our own marks. It had no case like this one, with such a species on this sort of substrate, so these values' errors may be larger. The scale of Al is set in a metallic crystal, and carries over to other materials less well. On such scales r²SCAN's binding energies of gases were off from measurements by -0.1 to +0.1 eV for Sn, -1.2 to -0.3 eV for Ti, -1.1 to -0.3 eV for Cr, +0.3 to +0.4 eV for Fe and +0.2 to +0.9 eV for Co (at most 0.3%), and no other element was tested. A distance between such a line and another element's has that error too, and shifts between like compounds should be surer. On the molecules by which we chose the PAW files, r²SCAN's shifts differed on average from those of all-electron PySCF, whose whole core relaxes, by 0.18 eV for Si (7%; 6 molecules; 0.11 eV in the final-state part alone), 0.05 eV for I (1%; 3 molecules; 0.32 eV in the final-state part alone), 0.08 eV for Ni (8%; 3 molecules; 0.23 eV in the final-state part alone) and 0.15 eV for Al (6%; 6 molecules; 0.09 eV in the final-state part alone). In tests on Al, Cu or Ru, a line moved by 0.02 eV on average and 0.07 at most with the holes twice as far apart, at the same coverage (6 holes, in PBEsol); by 0.01 eV on average and 0.02 at most with a finer k-mesh (6 holes, in PBEsol); by 0.04 eV on average and 0.14 at most with a cutoff of 600 eV and exact projectors (6 holes, in r²SCAN). At the top of a tall species the holes' distance moved one by 0.11 eV. No thicker slab of a metal was tested. No shift of a surface species from a free molecule was checked against measurements, and such a one also has the error of the face's vacuum level. The lines are for this coverage, and include the field of the species in the other cells. In three PBEsol tests outside metals, a quarter of the coverage moved a line by 0.14 to 0.37 eV, or 14 to 27% of the species' change to the vacuum level. A line also depends on its structure: bonds 0.02 Å shorter moved one molecule's Hf 4f by 0.22 eV.", "doubts_on_the_structure": ["It counts as whole, but has 2 I–Si bonds stretched by over 18%, and so has gone part of the way to a reaction."], "substrate": {"about": "Its own lines are of a hole in a supercell of 128 atoms of the bulk crystal, at the slab's calculated lattice. The scales' crystals have lattices of their own, so even a pure metal's line can differ a little from the one that sets its scale.", "binding_energy_eV": {"Ni 2p3/2": {"r²SCAN": 852.87, "RPBE": 852.87, "PBEsol": 852.87}, "Al 2p3/2": {"r²SCAN": 72.42, "RPBE": 72.48, "PBEsol": 72.46}}, "clean_face's_work_function_eV": {"r²SCAN": 4.83, "RPBE": 4.62, "PBEsol": 4.81}, "work_function_with_the_species_in_r²SCAN_eV": 4.25}, "lines": [{"line": "Si 2p3/2", "atom": "Si1", "which_is": "Si in SiH2I2, bonded to 2 H, and to 2 Ni of the surface", "atoms_like_it_with_itself": 1, "bond_lengths_ang": {"H": [1.49, 1.49], "surface Ni": [2.29, 2.29]}, "height_over_the_clean_face's_outermost_heavy_atom_ang": 1.9, "binding_energy_eV": {"r²SCAN": 100.17, "RPBE": 100.19, "PBEsol": 100.23}, "shifts": [{"from": "free SiH2I2's Si bonded to 2 H and 2 I", "eV": {"r²SCAN": -3.03, "RPBE": -3.04, "PBEsol": -2.93}, "initial-state_part_in_r²SCAN_eV": -0.31, "final-state_part_in_r²SCAN_eV": -2.72}], "in_r²SCAN": {"bader_charge_without_and_with_the_hole_e": [1.5, 0.52], "species'_gain_of_bader_electrons_with_the_hole": 1.31, "correction_for_the_hole's_images_already_included_eV": 0.0}}, {"line": "I 3d5/2", "atom": "I2", "which_is": "I in SiH2I2, bonded to 2 Ni of the surface", "atoms_like_it_with_itself": 2, "bond_lengths_ang": {"surface Ni": [2.64, 2.73]}, "height_over_the_clean_face's_outermost_heavy_atom_ang": 2.2, "binding_energy_eV": {"r²SCAN": 620.03, "RPBE": 620.06, "PBEsol": 620.06}, "shifts": [{"from": "free SiH2I2's I bonded to Si", "eV": {"r²SCAN": -1.78, "RPBE": -1.92, "PBEsol": -1.78}, "initial-state_part_in_r²SCAN_eV": 1.37, "final-state_part_in_r²SCAN_eV": -3.15}], "in_r²SCAN": {"bader_charge_without_and_with_the_hole_e": [-0.38, -0.04], "species'_gain_of_bader_electrons_with_the_hole": 0.71, "correction_for_the_hole's_images_already_included_eV": 0.0}}, {"line": "Ni 2p3/2", "atom": "Ni3", "which_is": "surface Ni bonded to 6 Al and 4 Ni, and to Si and I of the species", "atoms_like_it_with_itself": 2, "bond_lengths_ang": {"Al": [2.48, 2.51, 2.52, 2.57, 2.59, 2.6], "Ni": [2.67, 2.89, 2.89, 2.95], "species Si": [2.29], "species I": [2.73]}, "height_over_the_clean_face's_outermost_heavy_atom_ang": 0.0, "binding_energy_eV": {"r²SCAN": 853.07, "RPBE": 853.04, "PBEsol": 853.04}, "shifts": [{"from": "the substrate's own line", "eV": {"r²SCAN": 0.2, "RPBE": 0.17, "PBEsol": 0.17}, "initial-state_part_in_r²SCAN_eV": 0.14, "final-state_part_in_r²SCAN_eV": 0.06}], "in_r²SCAN": {"bader_charge_without_and_with_the_hole_e": [-1.3, -0.53], "correction_for_the_hole's_images_already_included_eV": 0.0}}, {"line": "Ni 2p3/2", "atom": "Ni4", "which_is": "surface Ni bonded to 6 Al and 4 Ni, and to I of the species", "atoms_like_it_with_itself": 2, "bond_lengths_ang": {"Al": [2.41, 2.42, 2.49, 2.5, 2.55, 2.55], "Ni": [2.81, 2.81, 2.85, 2.95], "species I": [2.64]}, "height_over_the_clean_face's_outermost_heavy_atom_ang": -0.1, "binding_energy_eV": {"r²SCAN": 852.65, "RPBE": 852.64, "PBEsol": 852.64}, "shifts": [{"from": "the substrate's own line", "eV": {"r²SCAN": -0.22, "RPBE": -0.23, "PBEsol": -0.23}, "initial-state_part_in_r²SCAN_eV": -0.29, "final-state_part_in_r²SCAN_eV": 0.07}], "in_r²SCAN": {"bader_charge_without_and_with_the_hole_e": [-1.5, -0.7], "correction_for_the_hole's_images_already_included_eV": 0.0}}], "agreement_of_the_functionals": {"shifts_whose_sign_they_agree_on": 4, "shifts_whose_sign_they_disagree_on": 0, "their_mean_span": "0.07 eV, or 5% of the shifts' mean size"}, "clean_face's_top_atoms'_binding_energies_in_r²SCAN_eV": ["Ni bonded to 6 Al and 4 Ni, 0.2 Å deep: 852.50", "Ni bonded to 8 Al and 6 Ni, 2.1 Å deep: 852.83"], "structure": {"about": "In Å, with z along the outward normal. The atoms with lines are numbered, and the rest of the species and the slab's nearest atoms follow.", "cell_ang": [[11.43, 0.0, 0.0], [-5.715, 8.082, 0.0], [0.0, 0.0, 19.0]], "atoms": ["Si1 0.00 0.00 0.00", "I2 3.00 -0.02 0.31", "Ni3 1.34 0.00 -1.86", "Ni4 -4.29 0.00 -2.00", "H -0.01 1.18 0.92", "H 0.01 -1.18 0.92", "I -3.00 0.01 0.31", "Ni -1.34 0.00 -1.86", "Al -5.72 0.00 -3.93", "Al -2.85 0.00 -3.94", "Al 0.00 0.00 -3.95", "Al -5.71 -2.04 -1.90", "Al -5.72 2.04 -1.90", "Al 0.00 2.13 -1.91", "Al 0.00 -2.13 -1.91", "Al -2.85 -2.10 -1.93", "Al -2.85 2.10 -1.92", "Al 2.84 0.00 -3.94", "Al 2.85 2.10 -1.93", "Al 2.85 -2.11 -1.92", "Ni 4.29 0.00 -2.00", "Ni -4.28 2.01 -3.96", "Ni -4.28 -2.01 -3.97", "Ni 1.42 -2.00 -3.95", "Ni 1.42 2.00 -3.95"]}, "run_times": ["the ground state of a slab in VASP, in PBEsol and then RPBE and then r²SCAN (69 atoms): 903 s on 16 vCPUs (AMD EPYC).", "a core hole of a slab in VASP, in PBEsol and then RPBE and then r²SCAN, 4 runs (69 atoms): 807 to 1,601 s each on 16 vCPUs (AMD EPYC, Intel Xeon)."]}